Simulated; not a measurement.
{"series": "The Ni vacancy on NiSi (MnP type)", "what_changes": "the face", "about": "These values are gathered from the members' own records, and the series may have further members that aren't given here. A pair of members is compared in the methods that have both. The methods disagree on it if two put it in opposite orders, each by more than any stated margin, and it's otherwise too close to tell if one is within that margin. Signs are counted likewise. A percentage is null where the mean size is within the margin. Agreement between methods doesn't show that they're right.", "quantities": [{"quantity": "its migration barrier in the easiest direction, in eV"}, {"quantity": "its activation energy in the easiest direction, with its effective formation from the bulk at the exact composition, in eV", "methods_and_checks": ["Plane-wave DFT, on the structures of each member's meta-GGA, which began from a learned potential's search. PBEsol and RPBE are single points. A migration barrier is the highest saddle of the lowest route found on which the defect advances without end, over the lowest form that has the same atoms, which needn't lie on that route. The faces are bare and relaxed, and are ideal cuts unless a note says otherwise. A plane's energy here is the mean of an ideal cut's two sides, so a single face of another plane can be lower. This method missed its lab check. The main method differed from 11 measured barriers of a metal's own adatom, on faces of Al, Cu, Ir, Rh and W, by 22% on average (9 too high), and gave no value for 1 more. Our limit for passing is 20%. Vacancies, formation energies and compounds' faces are unchecked."], "agreement": {"margin": 0.05, "all methods": {"on_each_pair's_order": {"agree": 1, "disagree": 0}}, "PBEsol against r²SCAN": {"on_each_pair's_order": {"agree": 1, "disagree": 0}, "mean_difference": -0.02, "mean_absolute_difference_as_percent_of_the_mean_size": 3.0}, "RPBE against r²SCAN": {"on_each_pair's_order": {"agree": 1, "disagree": 0}, "mean_difference": -0.175, "mean_absolute_difference_as_percent_of_the_mean_size": 13.2}}}]}